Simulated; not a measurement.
{"formula": "La3Au2Sb3", "space_group": "P6_3/mmc", "property": "Bader charges", "method": {"name": "r²SCAN+rVV10, with Bader's analysis of the density", "program": "our DFT code", "known_error": "In our tests on over 100 crystals, our DFT code's and VASP's mean charges of an element differed by 0.01 e in the median, and by about 0.3 e at most, in perchlorates, where our DFT code's match a calculation with all the electrons."}, "notes": ["Sites are numbered by element in the order of the structure's list, and are given only where an element's atoms differ by 0.05 e or more.", "A Bader charge is not an oxidation state: in a salt it's usually smaller, and in an alloy it also counts how the atoms share the space.", "Our own script averages the atoms' charges, and gives any maximum of the density on a bond between two like atoms of a non-metal or metalloid to those atoms.", "Electrons between the atoms, as in an electride, count as an atom's unless the density has a maximum there.", "The values leave out spin–orbit coupling."], "caution": "The crystal's structure or ground state is in some doubt; see the notes after the results.", "structure": {"cell": {"a": 4.648, "c": 24.488}, "sites": [["La", "2c", "1/3", "2/3", 0.25], ["La", "4f", "1/3", "2/3", 0.076], ["Au", "4e", 0, 0, 0.1875], ["Sb", "2a", 0, 0, 0], ["Sb", "4f", "1/3", "2/3", 0.6537]], "relaxed_in": "r²SCAN+rVV10", "starting_structure": "a calculated one, made by putting other elements into a structure from the Materials Project or the Crystallography Open Database and relaxing it with the learned potential PET-OMat"}, "values": {"mean_charges_e": {"La": 1.6, "Au": -0.95, "Sb": -0.97}, "charges_of_unlike_sites_e": {"La1": 1.64, "La2": 1.58, "Sb1": -1.61, "Sb2": -0.65}, "mean_basin_volumes_Å3": {"La": 23.3, "Au": 25.8, "Sb": 35.9}}, "ground_state": {"method": "r²SCAN+rVV10", "program": "our DFT code", "energy_above_hull_meV_per_atom": 0, "magnetic_order": "none"}, "notes_on_the_results": {"notes": ["The remaining notes are on the crystal's structure and ground state.", "The ground state's bands, in r²SCAN+rVV10, touch or overlap only slightly, and that functional can close a real gap."]}, "run_times": {"this_property": ["Our DFT code, r²SCAN+rVV10 single point with Bader charges (16 atoms, 128 k-points): 44 s on 4 vCPUs (AMD EPYC)."]}}